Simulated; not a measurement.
{"formula": "NiCu4", "space_group": "R-3m", "property": "electric field gradients and quadrupole couplings", "method": {"name": "r²SCAN", "program": "dft", "known_error": "In our tests on 74 crystals, none a known magnet or with a U, 83 quadrupole couplings lay typically 10% from the measured ones, but small ones can be far off, and in four salts with nearly degenerate d orbitals Fe's Mössbauer splittings were mostly 1.6 to 3 times too large."}, "notes": ["The gradients are those of the magnetic state, whose order, uneven filling of the orbitals or slight distortion can give a site a gradient or an asymmetry that the structure's symmetry forbids."], "caution": "Some of these results are doubtful; see the notes after them.", "structure": {"cell": {"a": 2.51, "c": 30.779}, "sites": [["Ni", "3a", 0, 0, 0], ["Cu", "6c", 0, 0, 0.2004], ["Cu", "6c", 0, 0, 0.3991]], "relaxed_in": "r²SCAN", "starting_structure": "a calculated one from the Alexandria database"}, "values": {"sites": null}, "ground_state": {"method": "r²SCAN", "program": "dft", "energy_above_hull_meV_per_atom": 14, "magnetic_order": "ferromagnetic", "kind_of_order_is_decided_in_this_method": false}, "notes_on_the_results": {"notes": ["The gradients are for atoms at rest. Vzz is the tensor's principal value of largest size, in 10²¹ V/m², and η its asymmetry. C_Q is the size of eQVzz/h, for ⁶³Cu, which has spin 3/2 and Q = −220 mb (Stone, IAEA, INDC(NDS)-0833, 2021). A site's number counts its element's sites in the structure's order. None is given as a value, since a gradient at Cu didn't settle.", "The gradient at Cu1 didn't settle, since its Vzz of about −0.04 changes by 0.19 on a coarser mesh of k-points.", "The gradient at Cu2 didn't settle, since its Vzz of about −0.20 changes by 0.11 on a coarser mesh of k-points.", "Vzz at other sites: Ni −3.63.", "At another element's site that isn't called unsure, a coarser mesh of k-points may change the gradient by up to a quarter, or by 0.04 × 10²¹ V/m² where it is small.", "The remaining notes are on the crystal's structure and ground state.", "The magnetic order is undecided, since the lowest states are too close to rank with confidence. DFT often gives a metal weak moments that the real one lacks, so this one's may not be real."]}, "run_times": {"this_property": ["r²SCAN single point with electric field gradients, 2 runs (5 atoms, spin-polarised): 30 s (3,125 k-points) and 54 s (8,192 k-points) on 16 vCPUs (AMD EPYC)."]}}